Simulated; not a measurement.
{"formula": "In6Se7", "space_group": "P2_1/m", "property": "point defect", "of": {"defect": "Sb on Se's site", "site": ["Se", "2e", 0.2429, 0.25, 0.2262]}, "method": {"name": "HSE06 supercell at one k-point, with the atoms held where r²SCAN+rVV10 left them after a search in PBEsol, and corrected for its size", "program": "VASP 6.6.1, with our DFT code for the band gap and the permittivities, and pydefect 0.10.1 for the correction", "known_error": "Only two deep acceptors' levels were checked, which were 0.06 and 0.13 eV deeper than measured; those tests had no host whose gap r²SCAN closes."}, "notes": ["A shallow level's depth isn't the hybrid's own, since the model takes its mass and permittivity from the study in r²SCAN."], "caution": "Some of these results are doubtful; see the notes after them.", "structure": {"cell": {"a": 9.465, "b": 4.065, "c": 17.705, "beta": 100.79}, "sites": [["In", "2e", 0.0172, 0.25, 0.1048], ["In", "2e", 0.0679, 0.25, 0.6253], ["In", "2e", 0.328, 0.25, 0.967], ["In", "2e", 0.4709, 0.25, 0.7725], ["In", "2e", 0.6471, 0.25, 0.4529], ["In", "2e", 0.8187, 0.25, 0.6873], ["Se", "2e", 0.1218, 0.25, 0.8412], ["Se", "2e", 0.1637, 0.25, 0.4938], ["Se", "2e", 0.2429, 0.25, 0.2262], ["Se", "2e", 0.5307, 0.25, 0.0933], ["Se", "2e", 0.5559, 0.25, 0.5926], ["Se", "2e", 0.7539, 0.25, 0.3192], ["Se", "2e", 0.8303, 0.25, 0.9674]], "relaxed_in": "r²SCAN+rVV10", "starting_structure": "a calculated one from the Materials Project"}, "values": {"host_band_gap_eV": 0.31, "stable_charges": [0, -1], "transition_levels": [{"charges": "0/-1", "above_valence_band_eV": 0.0, "below_conduction_band_eV": 0.31, "kind": "shallow acceptor"}]}, "ground_state": {"method": "r²SCAN+rVV10", "program": "our DFT code", "energy_above_hull_meV_per_atom": 16, "magnetic_order": "none"}, "notes_on_the_results": {"notes": ["Charges from +1 to −1 were calculated, in a supercell of 78 atoms whose images lie 9.5 Å apart. There, at one mean-value k-point, away from Γ, VASP relaxed nine defect structures with PBEsol, and then, with r²SCAN+rVV10, the best at each charge that the defect held. A relaxation stops, often at its first step in the second functional, once it is predicted to gain under 4 meV more in the first or 8 meV in the second, and that gain is counted. One that runs out of steps may have up to 50 meV left. The size correction (after Kumagai and Oba) uses a static permittivity of 24 to 55 by axis, from our DFT code's perturbation theory with r²SCAN. That functional gives this crystal a direct gap of only 0.06 eV, so the permittivity is a rough one, from a coarse k-mesh that avoids the points of high symmetry. Of three sites it is on the one that is lowest at a charge of −1, by 0.27 and 0.39 eV in PBEsol. Its other charges were started only there, and on another site its levels may differ. Of the seven sites that Se has, only three were calculated.", "VASP then ran HSE06 on three of the defect's structures and on the perfect cell, with the atoms held. Those are the states that were stable in r²SCAN or might become so, and the hybrid hasn't tested any other charge. The valence-band top is the perfect cell's highest level, moved by r²SCAN's step from its k-point to the true top, and the gap of 0.3 eV is HSE06's by our DFT code.", "As the Fermi level rises through the gap, the defect's charge goes from 0 to −1. (0/−1) is shallow: no deeper state of its hole was found, and a hydrogen-like model with a calculated band mass of 0.32 free-electron masses binds it by under 0.01 eV. No positive state was found to be stable in the gap (though the crossing (+1/−1) lies only 0.02 eV inside the valence band).", "Counting from the valence-band top, the study from r²SCAN+rVV10's energies, in the same gap, has (0/−1) shallow, under 0.01 eV from the valence-band top by a hydrogen-like model.", "At a charge of −1, it has 5 In at 2.80 to 3.29 Å, where Se had 5 In at 2.67 to 3.38 Å, and lies 0.3 Å off the site.", "With so narrow a gap in r²SCAN the bands are far from parabolic, so the band mass is rough, and so is a shallow level's depth. Only the nearest neighbours are listed, so longer bonds may be left out.", "In r²SCAN+rVV10 the crystal's bands meet or nearly do, so its step to the valence-band top is rough.", "The remaining notes are on the crystal's structure and ground state.", "The ground state's bands, in r²SCAN+rVV10, touch or overlap only slightly, and that functional can close a real gap."]}, "run_times": {"this_property": ["Our DFT code, r²SCAN single point (26 atoms, 16 k-points): 12 s on 4 vCPUs (AMD EPYC 9R05).", "Our DFT code, r²SCAN single point (26 atoms, 60 k-points): 17 s on 16 vCPUs (AMD EPYC).", "Our DFT code, r²SCAN single point with band energies, 4 runs (26 atoms): from 14 s (36 k-points, bands at 22 k-points) to 46 s (36 k-points, bands at 113 k-points) on 16 vCPUs (AMD EPYC), summing to 98 s.", "Our DFT code, HSE06 single point with band energies, 2 runs (26 atoms, 18 k-points): 5.1 min (bands at 5 k-points) and 6.7 min (bands at 2 k-points) on 32 vCPUs (AMD EPYC).", "Our DFT code, r²SCAN DFPT permittivity and Born charges with their ground state (26 atoms, 18 k-points): 13 min on 16 vCPUs (AMD EPYC).", "Our DFT code, r²SCAN DFPT Γ-point phonons with their ground state (26 atoms, 18 k-points): 97 min on 16 vCPUs (AMD EPYC).", "pydefect, finite-size charge corrections, 10 runs: 2 to 3 s each on 4 vCPUs, summing to 27 s.", "Its runs, timed or not, include those on the perfect crystal, and the semilocal search for the defect's structures."]}}